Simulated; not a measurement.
{"material": "AlN with Zn on 4.17% of the cation sites and Sn on 4.17% of the cation sites, stress-free", "series": ["AlN with 2 Zn on cation sites and 2 X on cation sites, in a cell of 48 formula units, stress-free: the element X changes", "AlN with 2 X on cation sites and 2 Sn on cation sites, in a cell of 48 formula units, stress-free: the element X changes", "AlN with n Zn on cation sites and n Sn on cation sites, in a cell of 48 formula units, stress-free: the number n changes"], "method": "Plane-wave PAW DFT in our DFT code, with static nuclei, in a neutral periodic cell of 48 formula units, Al44Zn2Sn2N48. Structures were searched with the learned potential PET-MAD, which also proposed the steps, and relaxed on r²SCAN+rVV10's forces at the k-point (¼, ¼, ¼). Values in r²SCAN, PBEsol and LDA are each relaxed again in that functional, on its own lattice, and HSE06's are single points on the r²SCAN+rVV10 structures. Energies, gaps and charges are taken on four k-points that include Γ, after a search for lower electronic states, which also tries spin in the main method, and in the others if the gap is narrow. A gap is between the last filled and the first empty level there, a defect's included. The smooth cutoff is centred at 570 eV, or 510 eV in HSE06. The cell's size and c/a are free, and it keeps its hexagonal or cubic shape. The cations are in one fixed quasi-random arrangement. Coordinations are Hoppe's effective ones, with their weighted bond lengths. The layered structure is the wurtzite's own cell, relaxed with each column's mean buckling held at zero, so it needn't be a minimum. Rock salt and zinc blende have a quasi-random arrangement of their own. Two cells' levels are lined up by the mean electrostatic potential at their N atoms. There is no vibrational, surface or interface energy.", "known_errors": ["The checks against measurements give mean differences, for r²SCAN+rVV10 unless another method is named. Our marks were set beforehand. A value's is in brackets, and changes between compositions or stresses have to be within 50% of their size, with 80% going the right way.", "The lattice constant a, against AlScN and GaScN films: 0.8% off on 13 values (mark 1%); the changes are 31% off; 9 of 9 go the right way. This met our marks.", "The ratio c/a, against AlScN, AlBN, GaScN and ZnMgO films: 0.9% off on 20 values (mark 1.5%); the changes are 33% off; 12 of 12 go the right way. This met our marks.", "The HSE06 gap, against AlScN, AlBN, AlYN and ZnMgO films: 12% off on 13 values (mark 10%); the changes are 39% off; 7 of 8 go the right way. This missed our marks.", "The dopant's share past which rock salt is lower than wurtzite, against where it first appears in films: 33% off on 4 values (mark 25%). This missed our marks. It's 49% against 35 to 40% in AlScN, 37% against 58% in ZnMgO, and 19% against 30% in AlCrN.", "Other dopants weren't checked, nor the effects of vacancies or strain.", "VASP's r²SCAN+rVV10 differs by 1% on 7 energies (of 339 meV per formula unit on average).", "In undoped crystals, on 33 energies (of 350 meV per formula unit on average), the differences from the RPA are 3% for r²SCAN+rVV10, 5% for r²SCAN, 9% for PBEsol, 6% for LDA and 4% for HSE06.", "A doped cell's stress-free phases are searched twice, the second time harder. So a lower form may remain.", "Another quasi-random arrangement of the dopants changed 36 energies between phases by 5% on average, and 27 meV per formula unit at most."], "energy_over_the_wurtzite_phase_meV_per_formula_unit": {"layered hexagonal (held flat)": {"r²SCAN+rVV10": 246.9, "r²SCAN": 256.7, "PBEsol": 215.4, "LDA": 214.9, "HSE06": 245.3, "methods_agree_on_the_sign": "yes"}, "rock salt": {"r²SCAN+rVV10": 360.7, "r²SCAN": 403.2, "PBEsol": 274.6, "LDA": 264.4, "HSE06": 356.2, "methods_agree_on_the_sign": "yes"}, "zinc blende": {"r²SCAN+rVV10": 50.8, "r²SCAN": 51.1, "PBEsol": 46.7, "LDA": 47.3, "HSE06": 55.6, "methods_agree_on_the_sign": "yes"}}, "lowest_of_these": {"r²SCAN+rVV10": "wurtzite", "r²SCAN": "wurtzite", "PBEsol": "wurtzite", "LDA": "wurtzite", "HSE06": "wurtzite"}, "changes": {"from": "AlN, stress-free", "the layered hexagonal (held flat) phase's energy over the wurtzite phase's, in meV per formula unit": {"r²SCAN+rVV10": 29.5, "r²SCAN": 29.3, "PBEsol": 30.7, "LDA": 33.7, "HSE06": 29.4, "methods_agree_on_the_sign": "yes"}, "the rock salt phase's energy over the wurtzite phase's, in meV per formula unit": {"r²SCAN+rVV10": 59.8, "r²SCAN": 61.0, "PBEsol": 65.9, "LDA": 70.4, "HSE06": 65.8, "methods_agree_on_the_sign": "yes"}, "the zinc blende phase's energy over the wurtzite phase's, in meV per formula unit": {"r²SCAN+rVV10": 2.9, "r²SCAN": 2.8, "PBEsol": 2.2, "LDA": 2.2, "HSE06": 3.3, "methods_agree_on_the_sign": "yes"}, "the wurtzite phase's gap, in eV": {"r²SCAN+rVV10": -1.23, "r²SCAN": -1.24, "PBEsol": -1.06, "LDA": -1.18, "HSE06": -1.1, "methods_agree_on_the_sign": "yes"}, "the wurtzite phase's last filled and first empty levels, in eV": {"HSE06": [0.43, -0.67]}}, "phases": {"wurtzite": {"search": "PET-MAD relaxed 51 starts, of which 51 kept this phase, and r²SCAN+rVV10 refined 2.", "r²SCAN+rVV10": {"a_A": 3.125, "c_A": 5.014, "c_over_a": 1.605, "mean_u": 0.3812, "least_and_most_buckling_of_a_column_A": [0.51, 0.63], "volume_per_cation_site_A3": 21.2, "by_element": {"Al": {"coordination": 4.0, "bond_A": 1.891, "bader_charge_e": 2.5}, "Zn": {"coordination": 4.0, "bond_A": 2.024, "bader_charge_e": 1.09}, "Sn": {"coordination": 4.0, "bond_A": 2.038, "bader_charge_e": 2.05}, "N": {"coordination": 3.9, "bond_A": 1.899, "bader_charge_e": -2.42}}}, "r²SCAN": {"a_A": 3.129, "c_A": 5.021}, "PBEsol": {"a_A": 3.133, "c_A": 5.024}, "LDA": {"a_A": 3.108, "c_A": 4.986}, "gap_eV": {"r²SCAN+rVV10": 3.66, "r²SCAN": 3.66, "PBEsol": 3.05, "LDA": 3.24, "HSE06": 4.53}}, "layered hexagonal (held flat)": {"r²SCAN+rVV10": {"a_A": 3.308, "c_A": 4.205, "c_over_a": 1.271, "mean_u": 0.5, "least_and_most_buckling_of_a_column_A": [0.0, 0.0], "volume_per_cation_site_A3": 19.93, "by_element": {"Al": {"coordination": 4.6, "bond_A": 1.946, "bader_charge_e": 2.53}, "Zn": {"coordination": 4.6, "bond_A": 2.07, "bader_charge_e": 1.16}, "Sn": {"coordination": 4.8, "bond_A": 2.068, "bader_charge_e": 2.2}, "N": {"coordination": 4.6, "bond_A": 1.954, "bader_charge_e": -2.46}}}, "r²SCAN": {"a_A": 3.311, "c_A": 4.212}, "PBEsol": {"a_A": 3.319, "c_A": 4.214}, "LDA": {"a_A": 3.294, "c_A": 4.173}, "gap_eV": {"r²SCAN+rVV10": 3.23, "r²SCAN": 3.24, "PBEsol": 2.63, "LDA": 2.83, "HSE06": 4.03}, "last_filled_and_first_empty_levels'_shifts_from_the_wurtzite_phase_eV": {"HSE06": [0.88, 0.38]}}, "rock salt": {"search": "PET-MAD relaxed 51 starts, of which 51 kept this phase, and r²SCAN+rVV10 refined 2.", "r²SCAN+rVV10": {"a_A": 4.076, "volume_per_cation_site_A3": 16.93, "by_element": {"Al": {"coordination": 5.9, "bond_A": 2.027, "bader_charge_e": 2.54}, "Sn": {"coordination": 6.0, "bond_A": 2.11, "bader_charge_e": 2.31}, "Zn": {"coordination": 5.9, "bond_A": 2.134, "bader_charge_e": 1.21}, "N": {"coordination": 5.9, "bond_A": 2.034, "bader_charge_e": -2.48}}}, "r²SCAN": {"a_A": 4.081}, "PBEsol": {"a_A": 4.087}, "LDA": {"a_A": 4.052}, "gap_eV": {"r²SCAN+rVV10": 4.09, "r²SCAN": 4.08, "PBEsol": 3.27, "LDA": 3.37, "HSE06": 4.86}, "last_filled_and_first_empty_levels'_shifts_from_the_wurtzite_phase_eV": {"HSE06": [0.62, 0.95]}}, "zinc blende": {"search": "PET-MAD relaxed 51 starts, of which 51 kept this phase, and r²SCAN+rVV10 refined 2.", "r²SCAN+rVV10": {"a_A": 4.397, "volume_per_cation_site_A3": 21.25, "by_element": {"Al": {"coordination": 4.0, "bond_A": 1.892, "bader_charge_e": 2.49}, "Sn": {"coordination": 4.0, "bond_A": 2.042, "bader_charge_e": 2.0}, "Zn": {"coordination": 4.0, "bond_A": 2.018, "bader_charge_e": 1.07}, "N": {"coordination": 3.9, "bond_A": 1.9, "bader_charge_e": -2.41}}}, "r²SCAN": {"a_A": 4.403}, "PBEsol": {"a_A": 4.407}, "LDA": {"a_A": 4.372}, "gap_eV": {"r²SCAN+rVV10": 2.58, "r²SCAN": 2.62, "PBEsol": 2.02, "LDA": 2.05, "HSE06": 3.29}, "last_filled_and_first_empty_levels'_shifts_from_the_wurtzite_phase_eV": {"HSE06": [0.69, -0.54]}}}, "r²SCAN+rVV10_structure_of_the_wurtzite_phase": {"cell_A": [[9.374, 0.0, 0.0], [0.0, 10.824, 0.0], [0.0, 0.0, 10.028]], "fractional_positions": {"Al": "0.0001 0.0011 0.9990; 0.1666 0.2493 0.9990; 0.0009 0.1663 0.2493; 0.1633 0.4148 0.2450; 0.0003 0.9997 0.4995; 0.1651 0.2456 0.5001; 0.0001 0.1666 0.7490; 0.1635 0.4150 0.7548; 0.9987 0.5002 0.9995; 0.1650 0.7511 0.9995; 0.0044 0.6665 0.2513; 0.1657 0.9183 0.2498; 0.9950 0.4995 0.5022; 0.1631 0.7555 0.5008; 0.0010 0.6659 0.7497; 0.1662 0.9181 0.7509; 0.3325 0.0009 0.9971; 0.4998 0.2484 0.0000; 0.3318 0.1667 0.2498; 0.5001 0.4100 0.2425; 0.5018 0.2434 0.4999; 0.3341 0.1657 0.7497; 0.3332 0.4999 0.0015; 0.4982 0.7523 0.9939; 0.3282 0.6699 0.2460; 0.4978 0.9227 0.2505; 0.5000 0.7573 0.5062; 0.3310 0.6703 0.7544; 0.4993 0.9196 0.7509; 0.6672 0.0005 0.9989; 0.8334 0.2489 0.9985; 0.6676 0.1649 0.2492; 0.8370 0.4118 0.2502; 0.6677 0.9991 0.4999; 0.8334 0.2478 0.5000; 0.6658 0.1657 0.7486; 0.8339 0.4155 0.7503; 0.6671 0.4971 0.9949; 0.8363 0.7522 0.9938; 0.8362 0.9220 0.2508; 0.6726 0.4962 0.5072; 0.8369 0.7527 0.5058; 0.6676 0.6666 0.7510; 0.8342 0.9186 0.7498", "Zn": "0.3324 0.0014 0.5021; 0.5030 0.4122 0.7570", "Sn": "0.3342 0.4983 0.5004; 0.6665 0.6679 0.2501", "N": "0.0003 0.0020 0.1883; 0.1653 0.2500 0.1880; 0.9988 0.1655 0.4394; 0.1534 0.4119 0.4350; 0.9999 0.0008 0.6900; 0.1664 0.2508 0.6904; 0.0001 0.1669 0.9390; 0.1656 0.4170 0.9441; 0.9982 0.5012 0.1898; 0.1649 0.7509 0.1886; 0.9990 0.6650 0.4415; 0.1558 0.9134 0.4352; 0.0002 0.4992 0.6911; 0.1655 0.7513 0.6905; 0.0005 0.6660 0.9393; 0.1647 0.9162 0.9417; 0.3315 0.0011 0.1884; 0.5008 0.2451 0.1897; 0.3323 0.1786 0.4350; 0.5141 0.4117 0.4344; 0.3319 0.9991 0.7038; 0.5002 0.2396 0.6858; 0.3327 0.1680 0.9409; 0.4989 0.4160 0.9576; 0.3325 0.5010 0.1959; 0.4892 0.7565 0.1838; 0.3341 0.6786 0.4360; 0.5111 0.9131 0.4356; 0.3234 0.5053 0.7015; 0.4993 0.7505 0.6946; 0.3317 0.6672 0.9430; 0.5012 0.9178 0.9410; 0.6680 0.9991 0.1888; 0.8342 0.2482 0.1892; 0.6694 0.1645 0.4384; 0.8337 0.4147 0.4394; 0.6680 0.9986 0.6901; 0.8334 0.2495 0.6898; 0.6670 0.1665 0.9396; 0.8345 0.4155 0.9400; 0.6698 0.4898 0.1864; 0.8452 0.7564 0.1856; 0.6670 0.6657 0.4545; 0.8339 0.9156 0.4402; 0.6767 0.5044 0.6911; 0.8349 0.7515 0.6938; 0.6673 0.6670 0.9439; 0.8339 0.9180 0.9394"}}, "run_times": ["one phase's search with PET-MAD, and its r²SCAN+rVV10 relaxations in our DFT code, 6 runs (96 atoms): 110 to 152 s each on 8 vCPUs (AMD EPYC, AMD EPYC 9755, Intel Xeon).", "one route's r²SCAN+rVV10 relaxations and elastic bands in our DFT code, with starts and steps from PET-MAD (96 atoms): 698 s on 8 vCPUs (AMD EPYC 9755).", "r²SCAN+rVV10 single points in our DFT code, with a search for lower electronic states and Bader charges (96 atoms): 437 s on 8 vCPUs (AMD EPYC 9755).", "the phases, bands and saddle relaxed again in r²SCAN, in our DFT code, with steps from PET-MAD (96 atoms): 325 s on 8 vCPUs (AMD EPYC 9755).", "r²SCAN single points in our DFT code, with a search for lower electronic states (96 atoms): 104 s on 8 vCPUs (AMD EPYC 9755).", "the phases, bands and saddle relaxed again in PBEsol, in our DFT code, with steps from PET-MAD (96 atoms): 316 s on 8 vCPUs (AMD EPYC 9755).", "PBEsol single points in our DFT code, with a search for lower electronic states (96 atoms): 61 s on 8 vCPUs (AMD EPYC 9755).", "the phases, bands and saddle relaxed again in LDA, in our DFT code, with steps from PET-MAD (96 atoms): 326 s on 8 vCPUs (AMD EPYC 9755).", "LDA single points in our DFT code, with a search for lower electronic states (96 atoms): 53 s on 8 vCPUs (AMD EPYC 9755).", "HSE06 single points in our DFT code, with a search for lower electronic states (96 atoms): 31 s on one H100."]}